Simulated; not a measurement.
{"material": "amorphous Al₇₇Si₂₃ oxynitride with 50% N", "nominal_atomic_percent": {"Al": 33.6, "N": 28.18, "O": 28.18, "Si": 10.03}, "how_its_cells_were_made": "The learned potential PET-MAD-S 1.6 cooled 6 melts of about 102 atoms (starting temperature 3600 to 4200 K) at 79 to 93 K/ps, with its pressure corrected to DFT's, to 45% of their starting temperature, and then to 300 K in a few ps. VASP, in r²SCAN+rVV10 without spin, then relaxed each glass's atoms and volume at 0 K. Springs kept the hot anions from pairing. So fast a quench leaves more disorder than a real glass has, and the composition may really crystallise or unmix.", "cell": "Number 5 of 6. One cell's values scatter about the glass's.", "atoms_in_the_cell": {"Al": 35, "N": 29, "O": 29, "Si": 10}, "structure": {"method": "A learned potential's quench, last relaxed in r²SCAN+rVV10 by our DFT code.", "cubic_cell_side_angstrom": 10.497, "positions_angstrom": {"Al": [[9.28, 0.13, 4.24], [0.76, 7.0, 10.35], [8.34, 7.0, 0.35], [2.33, 3.21, 7.42], [7.07, 8.91, 2.58], [3.09, 8.86, 9.88], [4.48, 3.76, 1.16], [4.5, 1.31, 6.39], [5.78, 0.15, 8.36], [5.24, 6.82, 0.75], [2.49, 6.9, 1.95], [8.47, 3.99, 10.03], [6.42, 5.28, 9.06], [3.66, 2.98, 4.27], [0.81, 9.74, 5.83], [1.93, 0.31, 3.6], [5.2, 7.59, 8.36], [7.48, 2.77, 7.34], [6.02, 4.07, 3.3], [10.12, 8.29, 2.3], [0.62, 10.33, 0.47], [5.16, 0.86, 3.03], [10.06, 7.16, 5.38], [2.64, 1.14, 1.18], [1.2, 4.02, 0.79], [3.88, 9.17, 6.39], [4.4, 5.36, 6.33], [10.33, 8.27, 8.36], [4.08, 9.05, 2.25], [9.12, 0.16, 7.42], [1.81, 0.47, 8.31], [8.07, 6.15, 3.13], [8.8, 2.95, 2.18], [5.08, 6.35, 3.6], [2.29, 6.75, 7.33]], "N": [[9.15, 6.84, 1.95], [0.14, 4.01, 4.82], [3.65, 7.91, 0.87], [4.93, 9.2, 9.28], [9.95, 0.86, 10.14], [5.54, 10.05, 6.57], [1.29, 8.0, 2.93], [8.04, 2.57, 0.61], [7.95, 4.23, 3.27], [6.82, 7.99, 0.64], [8.69, 1.79, 8.35], [5.72, 9.98, 1.73], [2.47, 9.34, 5.16], [8.25, 0.34, 5.8], [5.26, 4.94, 4.77], [1.68, 7.7, 8.82], [3.44, 0.2, 2.59], [1.02, 2.1, 7.95], [0.37, 9.91, 7.57], [6.98, 0.18, 9.79], [2.4, 4.95, 6.82], [5.74, 1.98, 7.74], [1.38, 6.76, 5.43], [4.05, 7.31, 6.93], [3.73, 7.54, 3.52], [2.28, 0.05, 10.11], [1.61, 5.75, 0.84], [5.12, 5.38, 1.95], [4.99, 2.72, 2.61]], "O": [[2.71, 2.96, 0.94], [2.0, 2.19, 3.73], [0.14, 3.43, 2.12], [9.64, 7.07, 9.59], [0.49, 0.53, 4.7], [8.08, 3.52, 5.91], [5.07, 6.33, 9.59], [7.35, 8.24, 5.86], [3.34, 2.67, 6.08], [1.04, 0.6, 1.98], [8.88, 5.99, 4.79], [10.01, 8.82, 4.99], [9.51, 7.11, 7.07], [9.45, 1.9, 3.5], [3.36, 2.9, 8.78], [2.64, 4.57, 4.09], [0.28, 8.64, 0.63], [6.88, 6.9, 8.03], [3.27, 0.18, 7.33], [7.6, 5.45, 10.48], [6.67, 7.24, 3.34], [4.75, 1.44, 4.67], [5.21, 4.6, 7.73], [7.65, 4.13, 8.47], [5.4, 3.7, 10.09], [10.32, 3.68, 9.89], [8.5, 9.06, 8.13], [8.83, 9.57, 2.78], [6.45, 9.94, 4.01]], "Si": [[6.13, 9.48, 0.14], [4.9, 3.21, 8.61], [0.46, 2.76, 3.65], [10.29, 2.17, 9.03], [8.26, 1.24, 10.06], [6.89, 9.84, 5.57], [7.99, 7.78, 7.25], [8.88, 4.3, 4.81], [1.61, 5.01, 5.24], [2.23, 7.89, 4.29]]}}, "density": {"method": "The volume that VASP's r²SCAN+rVV10 gave after the learned potential's quench.", "known_error": "It was 4% from the measured density (root mean square) in 45 oxide glasses and dense films.", "g_per_cm3": 3.01}, "thermal_conductivity": {"method": "Calculated by the harmonic theory of Allen and Feldman, in r²SCAN+rVV10 without spin, by our plane-wave PAW DFT code. That relaxed the cell's atoms again at its volume, to 0.003 eV/Å, and found its force constants by perturbation theory, at 500 eV and Γ. They were interpolated to 4×4×4 wavevectors, with the long-ranged forces of the Born charges. A mode's diffusivity sums its couplings to the others by the heat flux, and we gave that sum's delta function a Gaussian's standard deviation of 1.6 meV, which is four spacings of the lower half of the modes. The modes have Bose–Einstein statistics, and the structure is frozen at every temperature. Anharmonicity, the long free paths of sound waves, any electrons' heat and a film's interfaces are left out.", "known_error": "It usually reads low, and it failed its check on films. For about 55 bulk oxide glasses at room temperature, it gave a median 0.8 of the measured value, and 0.65 to 1.1 for eight in ten. About a quarter of those were measured as diffusivities, which we multiplied by our own heat capacities. For 19 oxide and nitride films the median was 0.8 too, but that range was 0.5 to 1.6, and it predicted the changes between one laboratory's films no better than assuming none. In–Zn and In–Ga–Zn oxides read 0.45 to 0.75, and no oxide of Hf or Zr could be checked. Other temperatures are nearly unchecked, and the cold values can be much lower still, as Si₃N₄'s was at 100 K.", "cautions": ["Some of these results are doubtful; see the notes after them."], "at_300_k_w_per_m_k": 1.35, "along_x_y_and_z_at_300_k_w_per_m_k": [1.33, 1.4, 1.32], "by_temperature_w_per_m_k": {"100 K": 0.502, "150 K": 0.81, "200 K": 1.05, "250 K": 1.22, "300 K": 1.35, "400 K": 1.52, "500 K": 1.62, "600 K": 1.68}, "notes_on_the_results": {"cautions": ["In this cell, halving or doubling the Gaussian changes the value at 100 K by 12%."]}}, "dielectric_response": {"method": "Perturbation theory in r²SCAN+rVV10 by our DFT code, on a shifted 2×2×2 mesh, with the ions' part from the harmonic modes at Γ. One soft mode can dominate that part in a cell.", "known_error": "These weren't themselves checked against measurements. In 356 oxide cells both constants were a median 2% above those of a method in VASP, whose static constant erred by about 25% against measured oxides. That one was 1.6 to 1.8 times too high for five of nine films with much La or Zr, and only 0.4 to 0.6 of the four highest measured constants, those of Nb₂O₅, SrTa₂O₆, LaLuO₃ and a bismuth borate.", "electronic_dielectric_constant": 3.5, "static_dielectric_constant": 8.73, "mean_born_charges_e": {"Al": 2.68, "N": -2.31, "O": -1.98, "Si": 3.07}}, "run_times": ["r²SCAN+rVV10 relaxation, perturbation theory with a field and Allen–Feldman sums in our DFT code (103 atoms): 456 s on 16 vCPUs (AMD EPYC)."]}